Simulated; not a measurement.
{"formula": "Tl2PaPuS4", "space_group": "P2/m", "property": "electric field gradients and quadrupole couplings", "method": {"name": "r²SCAN+rVV10", "program": "dft", "known_error": "In our tests on 74 crystals, none a known magnet or with a U, 83 quadrupole couplings lay typically 10% from the measured ones, but small ones can be far off, and in four salts with nearly degenerate d orbitals Fe's Mössbauer splittings were mostly 1.6 to 3 times too large."}, "notes": ["The gradients are for atoms at rest. Vzz is the tensor's principal value of largest size. A coupling is the size of eQVzz/h, for the isotope's tabulated quadrupole moment Q (Stone, IAEA, INDC(NDS)-0833, 2021). A site's number counts its element's sites in the structure's order.", "Spin–orbit coupling is left out, which can move the gradients at and beside Tl, Pa and Pu. In our tests it moved some heavy elements' by next to nothing, and Bi's in Bi₂Se₃ by over half.", "We haven't compared a gradient at Tl1 and Tl2 with measurement, so the known error doesn't cover it.", "The gradients are those of the magnetic state, whose order, uneven filling of the orbitals or slight distortion can give a site a gradient or an asymmetry that the structure's symmetry forbids. Where it makes a site's atoms differ, the largest is given. An NQR line leaves out the hyperfine field of that order, which would split it.", "The remaining notes are on the crystal's structure and ground state.", "Few compounds of Pa have been made, so a missing competing phase is likelier than usual.", "A partly filled 5f shell has several states in r²SCAN, and a calculation can end in one that is up to 0.1 eV per atom above the lowest, with another gap and another ranking of the magnetic orders.", "The ground state's moments on protactinium and plutonium are the spins alone, without the orbital moments that spin–orbit coupling brings. The real moments on protactinium and plutonium, and their order, may be quite different, or they may vanish.", "r²SCAN puts the filled 5f levels of protactinium and plutonium too high and the empty ones too low, which can close a gap.", "r²SCAN+rVV10 can give a metal moments that are too large, or that the real one lacks, and can choose the wrong order."], "caution": "Some of these results are doubtful; see the notes after them.", "structure": {"cell": {"a": 7.014, "b": 4.031, "c": 7.873, "beta": 107.11}, "sites": [["Tl", "1a", 0, 0, 0], ["Tl", "1e", 0.5, 0.5, 0], ["Pa", "1f", 0, 0.5, 0.5], ["Pu", "1g", 0.5, 0, 0.5], ["S", "2m", 0.2266, 0, 0.7015], ["S", "2n", 0.2564, 0.5, 0.2973]], "relaxed_in": "r²SCAN+rVV10", "starting_structure": "a calculated one from the Alexandria database"}, "values": {"sites": {"Tl1": {"Vzz_1e21_V_per_m2": -4.11, "asymmetry": 0.49}, "Tl2": {"Vzz_1e21_V_per_m2": -3.03, "asymmetry": 0.29}, "Pa": {"Vzz_1e21_V_per_m2": null}, "Pu": {"Vzz_1e21_V_per_m2": null}, "S1": {"Vzz_1e21_V_per_m2": 1.45, "asymmetry": 0.07, "Vzz_axis": "at 59° to its shortest bond (to Pa)", "isotope": "33S", "quadrupole_coupling_size_MHz": 2.44, "highest_NQR_line_MHz": 1.22}, "S2": {"Vzz_1e21_V_per_m2": 1.45, "asymmetry": 0.35, "Vzz_axis": "at 61° to its shortest bond (to Pa)", "isotope": "33S", "quadrupole_coupling_size_MHz": 2.43, "highest_NQR_line_MHz": 1.24}}}, "ground_state": {"method": "r²SCAN+rVV10", "program": "dft", "energy_above_hull_meV_per_atom": 92, "magnetic_order": "antiferromagnetic", "kind_of_order_is_decided_in_this_method": false}, "notes_on_the_results": {"notes": ["In 10²¹ V/m², Vzz comes out as +8.16 (asymmetry 0.04) at Pa and +4.22 (asymmetry 0.68) at Pu. That isn't given as a value, since the f shell may be partly filled, and this calculation can't be relied on for which of its orbitals are filled.", "By Löwdin's projections, S1's p orbital along the axis of Vzz holds 1.49 electrons, and the two across it 1.51 each on average; S2's p orbital along the axis of Vzz holds 1.50 electrons, and the two across it 1.52 each on average. These counts move charge from anions to cations, so they compare only between sites with like neighbours, and to about 0.03 electron. In our tests an imbalance of under 0.2 electron followed the gradient poorly.", "At Tl1 and Tl2, a coarser mesh of k-points may change the gradient by up to a quarter, or by 0.04 × 10²¹ V/m² where it is small.", "The remaining notes are on the crystal's structure and ground state.", "The magnetic order is undecided, since the lowest states are too close to rank with confidence.", "Spin–orbit coupling takes the ground state's density of states at the Fermi level from 0.30 to 0.42 per eV per atom."]}, "run_times": {"this_property": ["r²SCAN+rVV10 single point with electric field gradients, 2 runs (16 atoms, spin-polarised): 3.6 min (216 k-points) and 7.4 min (432 k-points) on 16 vCPUs (Intel Xeon).", "r²SCAN+rVV10 single point (16 atoms, 216 k-points, spin-polarised): 3.0 min on 16 vCPUs (Intel Xeon).", "Together these used 3.7 vCPU-hours."]}}